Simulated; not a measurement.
{"formula": "Pr", "space_group": "Fm-3m", "property": "relaxed structure and formation energy", "method": {"name": "r²SCAN", "program": "our DFT code", "known_error": "On elements in our tests, it missed measured volumes by 1.5% on average. Its competing phases and elements may have used any of our builds. Put on one zero, their energies agreed within 0.13 meV per atom in nine of ten, but about one magnetic run in fifty ended in another state."}, "notes": ["A learned potential took the relaxation's first steps, and DFT finished it. No distortion of lower symmetry was looked for, except any that an order of spins or orbitals brings, so the crystal may be unstable against one.", "The hull is built from a list of measured and predicted phases of these elements, in the same method. Most of those were relaxed by a learned potential and then loosely by DFT, which in a few left the potential's cell as it was.", "The states at the Fermi level are averaged over about 0.1 eV.", "A real form can lie above another if it is made at high pressure or temperature. DFT can also misrank two forms, as r²SCAN puts rutile above anatase, and hcp Co above bcc.", "Pr is calculated as trivalent, with its 4f electrons held in the core, so their moment and levels are left out. Its PAW file is pslibrary's, regenerated with an added f projector that was set by agreement with VASP.", "Holding 4f in the core leaves false steps in formation energy from one lanthanide to the next. The energy above the hull mostly cancels these steps. A frozen 4f shell overstates the lanthanides' contraction."], "structure": {"cell": {"a": 5.273}, "sites": [["Pr", "4a", 0, 0, 0]], "relaxed_in": "r²SCAN", "before_relaxation": {"source": "a calculated one from the Materials Project", "space_group": "P3_121", "cell": {"a": 3.711, "c": 18.376}, "sites": [["Pr", "6c", 0.0078, 0.3198, 0.4165]]}}, "values": {"formation_energy_eV_per_atom": 0.011, "energy_above_hull_meV_per_atom": 11, "band_gap_eV": 0.0, "states_at_fermi_level_per_eV_per_atom": 1.38, "unenhanced_sommerfeld_coefficient_mJ_per_K2_per_mol_of_atoms": 3.25, "density_g_per_cm3": 6.38, "volume_Å3_per_atom": 36.66, "magnetic_order_without_4f_moments": "none", "dimensions_of_bonding": 3, "is_polar": false, "nearest_neighbours_Å": {"Pr–Pr": 3.73}, "neighbours": {"Pr": "12 Pr at 3.73 Å [cuboctahedron]"}}, "measured": ["Measured at an unlisted temperature: a = 5.161 Å (Wyckoff, Crystal Structures, volume 1, 1963; COD 9008479). The relaxed volume is 6.7% larger.", "The measured magnetic order is ferromagnetic, by magnetic susceptibility (quoted by Nature, in a report of 1969). The calculation holds the 4f electrons of Pr in the core, and so leaves out their moments.", "A real order can be non-collinear, or repeat over a longer distance than any of the few arrangements that are calculated.", "Measured on Pr (P63/mmc): Sommerfeld coefficient 20 mJ/(K²·mol of atoms).", "Measured on Pr (phase not stated): band gap 0 eV (metallic, no gap).", "Measured: density 6.805 g/cm³ (β, fcc, calculated from cell dimensions).", "Measured: density 6.805 g/cm³ (β (fcc), X-ray diffraction).", "Measured: volume 34.37 Å³/atom (diffraction)."], "notes_on_the_results": {"notes": ["The crystal's relaxation began in space group P3_121 with 6 atoms in the primitive cell, and ended within 0.03 Å of the higher symmetry of space group Fm-3m.", "The formation energy is relative to double hcp Pr.", "Another structure of this formula, a measured one (COD 9008527) in space group P6_3/mmc, lies 10 meV per atom below the crystal. That structure has a formation energy of 0.001 eV per atom and 36.4 Å³ per atom, and is listed with 4 atoms in its primitive cell. On its own mesh of k-points, that structure's gap is zero in r²SCAN.", "The relaxed crystal is itself among the listed phases, one from the Materials Project, and the Materials Project or the COD lists a sample in its space group.", "No lower state came from starting with parallel spins."]}, "run_times": {"relaxation_and_ground_state": ["Our DFT code, r²SCAN single point, 6 runs: from 5 s (1 atom, 6×6×6 k-mesh, spin-polarised) to 24 s (6 atoms, 36 k-points, spin-polarised) on 4 vCPUs (AMD EPYC), summing to 67 s.", "Our DFT code, r²SCAN relaxation, 3 runs: from 8 s (1 atom, 14×14×14 k-mesh, 4 steps) to 30 s (6 atoms, 200 k-points, 6 steps) on 4 vCPUs (AMD EPYC), summing to 49 s.", "Our DFT code, r²SCAN relaxation (6 atoms, 441 k-points, 5 steps): 13 s on 16 vCPUs (AMD EPYC).", "Our DFT code, r²SCAN single point with band energies (1 atom, 11×11×11 k-mesh, bands at 199 k-points): 6 s on 4 vCPUs (AMD EPYC).", "Together these used 12 vCPU-minutes."]}}